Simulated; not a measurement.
{"material": "Ir(111) on ZrSiO₄(101) (zircon structure)", "family": "metal films on oxides and halides", "design": {"metal": "Ir(111)", "substrate": "ZrSiO4(101)"}, "interface": "Ir(111) on ZrSiO₄(101) (zircon structure)", "metal_structure": "fcc", "model": "A clean film on a clean face, at 0 K. It is strained to a common cell with at least six of its atoms to a layer, and never to a smaller one or a multiple of that, even where the two lattices match, so it usually meets the face at many different sites. The work of adhesion is the work to part them, or twice the metal's surface energy if that is less. The contact angle follows from it by the Young–Dupré equation.", "method": "r²SCAN+rVV10 with PAW at 450 eV, in the DFT code. The learned potential PET-MAD searched for the face's reconstruction and the film's placing, and DFT relaxed the lowest that it found, with the ceramic's lower half held and the film's outer layers rigid. There is no dipole correction. Each material's crystal and surface energy, and an insulator's band edges, were calculated once beforehand, and aren't among this design's timed runs.", "check_against_measurements": {"summary": "The work of adhesion was compared with published wetting, mostly read at second hand (Harding 1970, Ogino 1973, Li 1992, Gladkikh 2015, and others). Nearly all is of liquid drops, whose works were divided by 0.78, the median ratio of the liquids' measured tensions to the calculated surface energies. On 46 pairs, changes were 0.73 J/m² off, against 0.84 for predicting none, but changes of substrate alone were no better than predicting none, and Fe, Co and Ni on silica came out about 1 J/m² too low. So the least change is supported only for a change of metal. A single contact angle, fitted to all pairs, does better, at 0.60. Pairs that reacted in the laboratory were left out, though some are allowed here, such as Ti on MgO. The angle was not scored, and the height and the barrier are unchecked. Three pairs that were found later, on Y₂O₃ and BaTiO₃, were missed by 0.4 to 0.6 J/m², and leave those figures nearly as they are. Only 16 of the listed crystals were compared, so the rest are unchecked, as are films of Sb, Bi and compounds.", "properties": {"work of adhesion": {"bar": "missed, with an error in a change of 0.73 J/m² where at most 0.45 was allowed, and 73% of signs right where 80% were needed", "least_change_taken_as_resolved": "0.8 J/m²"}}, "failed": {"a work of adhesion's change between two substrates": "an error in a change of 0.68 J/m², against a bar of 0.45 and 0.60 for predicting no change"}}, "work_of_adhesion_J_per_m2": 1.15, "work_to_part_J_per_m2": 1.15, "work_to_part_before_sides_relax_J_per_m2": 1.51, "work_to_part_by_PET_MAD_J_per_m2": 0.81, "contact_angle_degrees": 127, "metal_surface_energy_J_per_m2": 2.91, "ceramic_surface_energy_mean_of_both_faces_J_per_m2": 1.92, "first_layer_above_highest_ceramic_atom_angstrom": 2.28, "first_layer_to_nearest_ceramic_atom": {"Ir–Zr": {"least_angstrom": 2.68, "mean_angstrom": 3.29}, "Ir–O": {"least_angstrom": 2.21, "mean_angstrom": 2.9}, "Ir–Si": {"least_angstrom": 3.31, "mean_angstrom": 3.86}}, "in_the_top_angstrom_of_a_cell_of_the_bare_face": "4 O, 1 Zr and 1 Si", "area_angstrom2": 88.3, "film_principal_strains": [0.0302, -0.0379], "angle_as_laid_between_film_shortest_in_plane_bond_and_face_shortest_repeat_degrees": 0.0, "k_mesh": [5, 2, 1], "electron_barrier_with_HSE06_edges_eV": 3.68, "ceramic_HSE06_gap_on_its_mesh_eV": 6.51, "barrier_range_over_the_middle_atoms_eV": 0.98, "barrier_definition": "The bulk's HSE06 conduction edge, lined up on the electrostatic potential at the slab's middle atoms, less the slab's r²SCAN+rVV10 Fermi level. The range is the span of those atoms' line-ups. That span is between single sites of a thin, relaxed slab, and isn't the mean's error. In 173 test designs the innermost atoms alone moved the mean by at most about 0.25 eV.", "bulk_HSE06_and_r2SCAN_edges_seconds_on_16_CPUs": 24, "structure_relaxed_by_PET_MAD": {"cell_angstrom": [[5.548, 0.0, 0.0], [0.709, 15.924, 0.0], [0.0, 0.0, 27.413]], "elements": ["Zr", "Zr", "Zr", "O", "O", "O", "O", "O", "O", "O", "O", "O", "O", "O", "O", "Si", "Si", "Si", "Si", "Si", "Si", "O", "O", "O", "O", "O", "O", "O", "O", "O", "O", "O", "O", "Zr", "Zr", "Zr", "Zr", "Zr", "Zr", "O", "O", "O", "O", "O", "O", "O", "O", "O", "O", "O", "O", "Si", "Si", "Si", "Si", "Si", "Si", "O", "O", "O", "O", "O", "O", "O", "O", "O", "O", "O", "O", "Zr", "Zr", "Zr", "Ir", "Ir", "Ir", "Ir", "Ir", "Ir", "Ir", "Ir", "Ir", "Ir", "Ir", "Ir", "Ir", "Ir", "Ir", "Ir", "Ir", "Ir", "Ir", "Ir", "Ir", "Ir", "Ir", "Ir", "Ir", "Ir", "Ir", "Ir", "Ir", "Ir", "Ir", "Ir", "Ir", "Ir", "Ir", "Ir", "Ir", "Ir", "Ir", "Ir", "Ir", "Ir", "Ir", "Ir", "Ir", "Ir", "Ir", "Ir", "Ir", "Ir", "Ir", "Ir", "Ir", "Ir", "Ir", "Ir"], "positions_angstrom": [[0.808, 1.458, 5.588], [4.743, 6.766, 5.588], [3.13, 12.074, 5.588], [1.8, 3.21, 5.5], [5.735, 8.518, 5.5], [4.122, 13.826, 5.5], [3.356, 5.307, 5.5], [1.743, 10.615, 5.5], [5.678, 15.923, 5.5], [4.733, 2.661, 5.89], [3.12, 7.969, 5.89], [1.507, 13.277, 5.89], [2.374, 0.297, 6.271], [0.762, 5.605, 6.271], [4.696, 10.913, 6.271], [2.102, 4.612, 6.243], [0.489, 9.92, 6.243], [4.424, 15.228, 6.243], [4.793, 2.616, 7.475], [3.18, 7.924, 7.475], [1.567, 13.232, 7.475], [0.576, 1.629, 7.636], [4.51, 6.937, 7.636], [2.898, 12.245, 7.636], [2.226, 4.519, 7.909], [0.613, 9.827, 7.909], [4.548, 15.135, 7.909], [3.516, 2.037, 8.271], [1.903, 7.345, 8.271], [5.838, 12.653, 8.271], [4.976, 4.005, 8.271], [3.363, 9.313, 8.271], [1.75, 14.621, 8.271], [2.096, 0.502, 8.592], [0.483, 5.81, 8.592], [4.418, 11.118, 8.592], [3.213, 3.803, 9.671], [1.59, 9.107, 9.65], [5.492, 14.416, 9.659], [0.279, 0.294, 9.956], [4.276, 5.593, 9.994], [2.651, 10.917, 10.045], [1.799, 2.25, 10.035], [5.722, 7.562, 9.987], [4.101, 12.891, 10.021], [1.472, 5.086, 10.483], [5.425, 10.371, 10.294], [3.704, 15.712, 10.446], [4.752, 2.705, 10.656], [3.078, 7.93, 10.657], [1.47, 13.338, 10.644], [0.473, 1.675, 10.761], [4.433, 6.999, 10.789], [2.789, 12.346, 10.807], [1.752, 4.922, 12.102], [5.53, 10.274, 11.935], [3.829, 15.637, 12.1], [3.097, 4.012, 11.961], [1.284, 9.266, 11.977], [5.164, 14.681, 12.091], [0.49, 1.498, 12.35], [4.548, 6.947, 12.376], [2.868, 12.362, 12.403], [0.654, 4.12, 13.006], [4.212, 9.666, 12.613], [2.564, 15.016, 12.948], [3.307, 1.143, 12.886], [2.033, 6.257, 12.999], [5.768, 11.69, 12.634], [4.54, 2.802, 12.804], [2.882, 8.196, 12.77], [1.144, 13.464, 12.776], [7.272, 24.296, 15.358], [8.603, 26.524, 15.366], [7.445, 19.732, 15.17], [8.732, 22.027, 15.171], [4.589, 24.265, 15.415], [5.79, 26.558, 15.341], [6.421, 12.851, 15.434], [7.74, 15.159, 15.137], [9.038, 17.423, 15.189], [4.698, 19.745, 15.358], [5.976, 22.018, 15.338], [9.174, 12.869, 15.353], [4.962, 15.137, 15.348], [6.236, 17.404, 15.359], [5.952, 23.504, 17.569], [7.225, 25.8, 17.539], [6.121, 18.978, 17.501], [7.412, 21.243, 17.483], [8.709, 23.515, 17.503], [4.454, 25.802, 17.545], [5.02, 12.152, 17.554], [6.355, 14.432, 17.508], [7.661, 16.676, 17.478], [8.849, 18.972, 17.421], [4.599, 21.269, 17.511], [7.818, 12.148, 17.56], [9.104, 14.426, 17.514], [4.851, 16.7, 17.518], [4.562, 22.79, 19.699], [5.852, 25.064, 19.699], [4.756, 18.24, 19.699], [6.046, 20.515, 19.699], [7.336, 22.79, 19.699], [8.626, 25.064, 19.699], [3.659, 11.415, 19.699], [4.95, 13.69, 19.699], [6.24, 15.965, 19.699], [7.53, 18.24, 19.699], [8.82, 20.515, 19.699], [6.433, 11.415, 19.699], [7.723, 13.69, 19.699], [9.013, 15.965, 19.699], [7.271, 24.306, 21.913], [8.562, 26.581, 21.913], [7.465, 19.756, 21.913], [8.755, 22.031, 21.913], [4.498, 24.306, 21.913], [5.788, 26.581, 21.913], [6.369, 12.932, 21.913], [7.659, 15.207, 21.913], [8.949, 17.482, 21.913], [4.691, 19.756, 21.913], [5.981, 22.031, 21.913], [9.142, 12.932, 21.913], [4.885, 15.207, 21.913], [6.175, 17.482, 21.913]]}, "structure_relaxed_by_DFT": {"cell_angstrom": [[5.548, 0.0, 0.0], [0.709, 15.924, 0.0], [0.0, 0.0, 27.413]], "elements": ["Zr", "Zr", "Zr", "O", "O", "O", "O", "O", "O", "O", "O", "O", "O", "O", "O", "Si", "Si", "Si", "Si", "Si", "Si", "O", "O", "O", "O", "O", "O", "O", "O", "O", "O", "O", "O", "Zr", "Zr", "Zr", "Zr", "Zr", "Zr", "O", "O", "O", "O", "O", "O", "O", "O", "O", "O", "O", "O", "Si", "Si", "Si", "Si", "Si", "Si", "O", "O", "O", "O", "O", "O", "O", "O", "O", "O", "O", "O", "Zr", "Zr", "Zr", "Ir", "Ir", "Ir", "Ir", "Ir", "Ir", "Ir", "Ir", "Ir", "Ir", "Ir", "Ir", "Ir", "Ir", "Ir", "Ir", "Ir", "Ir", "Ir", "Ir", "Ir", "Ir", "Ir", "Ir", "Ir", "Ir", "Ir", "Ir", "Ir", "Ir", "Ir", "Ir", "Ir", "Ir", "Ir", "Ir", "Ir", "Ir", "Ir", "Ir", "Ir", "Ir", "Ir", "Ir", "Ir", "Ir", "Ir", "Ir", "Ir", "Ir", "Ir", "Ir", "Ir", "Ir", "Ir", "Ir"], "positions_angstrom": [[0.808, 1.458, 5.588], [4.743, 6.766, 5.588], [3.13, 12.074, 5.588], [1.8, 3.21, 5.5], [5.735, 8.518, 5.5], [4.122, 13.826, 5.5], [3.356, 5.307, 5.5], [1.743, 10.615, 5.5], [5.678, 15.923, 5.5], [4.733, 2.661, 5.89], [3.12, 7.969, 5.89], [1.507, 13.277, 5.89], [2.374, 0.297, 6.271], [0.762, 5.605, 6.271], [4.696, 10.913, 6.271], [2.102, 4.612, 6.243], [0.489, 9.92, 6.243], [4.424, 15.228, 6.243], [4.793, 2.616, 7.475], [3.18, 7.924, 7.475], [1.567, 13.232, 7.475], [0.576, 1.629, 7.636], [4.51, 6.937, 7.636], [2.898, 12.245, 7.636], [2.226, 4.519, 7.909], [0.613, 9.827, 7.909], [4.548, 15.135, 7.909], [3.516, 2.037, 8.271], [1.903, 7.345, 8.271], [5.838, 12.653, 8.271], [4.976, 4.005, 8.271], [3.363, 9.313, 8.271], [1.75, 14.621, 8.271], [2.096, 0.502, 8.592], [0.483, 5.81, 8.592], [4.418, 11.118, 8.592], [3.219, 3.799, 9.662], [1.595, 9.103, 9.645], [5.499, 14.415, 9.653], [0.283, 0.294, 9.947], [4.284, 5.591, 9.981], [2.658, 10.92, 10.042], [1.805, 2.243, 10.035], [5.72, 7.561, 9.973], [4.11, 12.888, 10.018], [1.47, 5.092, 10.467], [5.429, 10.364, 10.266], [3.702, 15.711, 10.43], [4.765, 2.706, 10.636], [3.076, 7.914, 10.643], [1.483, 13.341, 10.629], [0.475, 1.672, 10.758], [4.436, 6.994, 10.782], [2.799, 12.347, 10.807], [1.767, 4.918, 12.079], [5.531, 10.268, 11.905], [3.828, 15.646, 12.083], [3.112, 4.014, 11.912], [1.284, 9.26, 11.942], [5.168, 14.695, 12.074], [0.473, 1.49, 12.349], [4.557, 6.943, 12.371], [2.876, 12.368, 12.406], [0.679, 4.104, 12.977], [4.205, 9.674, 12.572], [2.555, 15.021, 12.919], [3.291, 1.165, 12.849], [2.054, 6.251, 12.978], [5.765, 11.692, 12.581], [4.541, 2.812, 12.789], [2.886, 8.2, 12.76], [1.142, 13.458, 12.764], [7.249, 24.298, 15.285], [8.589, 26.529, 15.299], [7.434, 19.733, 15.146], [8.721, 22.019, 15.144], [4.573, 24.267, 15.34], [5.806, 26.544, 15.278], [6.42, 12.852, 15.363], [7.751, 15.151, 15.121], [9.036, 17.411, 15.166], [4.692, 19.74, 15.296], [5.961, 22.021, 15.274], [9.183, 12.857, 15.278], [4.962, 15.133, 15.281], [6.232, 17.4, 15.274], [5.944, 23.507, 17.503], [7.213, 25.809, 17.47], [6.119, 18.972, 17.426], [7.397, 21.252, 17.413], [8.698, 23.519, 17.436], [4.44, 25.806, 17.477], [5.004, 12.156, 17.486], [6.344, 14.433, 17.446], [7.638, 16.691, 17.425], [8.853, 18.975, 17.379], [4.599, 21.272, 17.443], [7.823, 12.148, 17.488], [9.092, 14.43, 17.439], [4.841, 16.702, 17.443], [4.552, 22.794, 19.633], [5.842, 25.069, 19.633], [4.746, 18.245, 19.633], [6.036, 20.52, 19.633], [7.326, 22.794, 19.633], [8.616, 25.069, 19.633], [3.649, 11.42, 19.633], [4.939, 13.695, 19.633], [6.229, 15.97, 19.633], [7.519, 18.245, 19.633], [8.809, 20.52, 19.633], [6.423, 11.42, 19.633], [7.713, 13.695, 19.633], [9.003, 15.97, 19.633], [7.261, 24.311, 21.847], [8.551, 26.586, 21.847], [7.455, 19.761, 21.847], [8.745, 22.036, 21.847], [4.487, 24.311, 21.847], [5.777, 26.586, 21.847], [6.358, 12.937, 21.847], [7.648, 15.212, 21.847], [8.938, 17.486, 21.847], [4.681, 19.761, 21.847], [5.971, 22.036, 21.847], [9.132, 12.937, 21.847], [4.875, 15.212, 21.847], [6.165, 17.486, 21.847]]}, "run_times": ["search of a film's placings with PET-MAD (128 atoms): 108 s on 16 vCPUs (AMD EPYC).", "r²SCAN+rVV10 relaxation of a slab, 5 runs (56 to 128 atoms): 68 to 454 s each on 16 vCPUs (Intel Xeon).", "r²SCAN+rVV10 levels of a slab (128 atoms): 280 s on 16 vCPUs (Intel Xeon)."]}